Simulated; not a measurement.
{"formula": "K4Ge(P2S6)2", "space_group": "C2/c", "property": "the band gap in LAK, TASK, mTASK or HLE17, semilocal stand-ins for a hybrid", "method": {"name": "a meta-GGA made for gaps, starting from the crystal as relaxed in r²SCAN+rVV10", "program": "VASP 6.6.1", "settings": {"functional": "mTASK"}, "run_in": "mTASK", "in_general": "Each meta-GGA is self-consistent on the ground state's structure and magnetic order, without spin–orbit coupling. Against measured gaps, our mean signed errors for s–p semiconductors and for insulators over 4.5 eV were: TASK +0.1 and −0.5 eV, mTASK +0.4 and +0.5, LAK −0.2 and −2.4, HLE17 −0.3 and −1.7, and r²SCAN −0.6 and −2.5. All were low for oxides with empty d shells, and TASK averaged −0.7 in oxides and fluorides. VASP gives the levels, and our own scripts find the band edges. Any check in GPAW calls Libxc through a wrapper of our own for LAK and HLE17, and makes some of its PAW files afresh."}, "values": {"band_gap_in_mTASK_in_eV": 3.22, "excess_of_the_least_direct_gap_over_the_band_gap_in_mTASK_in_eV": 0.05}, "structure": {"cell": {"a": 11.992, "b": 7.764, "c": 23.176, "beta": 99.81}, "sites": [["K", "8f", 0.0972, 0.0883, 0.1857], ["K", "8f", 0.1845, 0.4766, 0.545], ["Ge", "4e", 0, 0.541, 0.25], ["P", "8f", 0.0963, 0.2844, 0.8748], ["P", "8f", 0.1494, 0.437, 0.3839], ["S", "8f", 0.0409, 0.2999, 0.4199], ["S", "8f", 0.0678, 0.323, 0.6789], ["S", "8f", 0.0789, 0.2067, 0.9532], ["S", "8f", 0.1444, 0.3748, 0.2918], ["S", "8f", 0.1915, 0.1484, 0.8289], ["S", "8f", 0.1906, 0.0686, 0.5777]], "relaxed_in": "r²SCAN+rVV10", "starting_structure": "a measured one from the Crystallography Open Database"}, "notes_on_the_results": {"notes": ["Band gap in mTASK, by VASP, on the structure that r²SCAN+rVV10 gave: 3.22 eV, indirect, from the zone-boundary point k = (0.5, 0.5, −0.5) to Γ. The least direct gap is 3.27 eV, at a point near k = (0.33, 0.04, −0.5). Here k is in the reciprocal axes of the conventional cell.", "Band gap in r²SCAN+rVV10 itself, by our DFT code in the ground state: 2.44 eV, indirect, from a point near k = (0.38, 0, −0.61) to a point near k = (0, 0.18, 0)."]}, "run_times": {"this_calculation": ["VASP, mTASK ground state and band-edge search (42 atoms, 12 k-points): 87 min on 16 vCPUs (AMD EPYC)."]}}